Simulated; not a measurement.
{"film": "amorphous In–Ga–Zn oxide (In:Ga:Zn = 1:1:2)", "defect": "an oxygen vacancy", "method": "Plane-wave PAW DFT in VASP 6.6.1, with the potentials In_d, Ga_d_GW, Zn, O and H, at 450 eV, in a periodic amorphous cell of about 72 metal atoms, made self-consistent at the one k-point (¼, ¼, ¼). Each run begins with a rough one in PBEsol, which in a charged cell gives a BRMIX warning, as it starts from neutral atoms. Every run is a single point at a structure that r²SCAN relaxed in our DFT code, in a cell that a learned potential had quenched. A defect's structure is a minimum from a search about one site. It needn't be the lowest there, nor its charge the stable one. The cell has one defect for about 100 O, and a uniform background cancels any charge. Its O are matched to the perfect film's by the least movement, which also names any vacant site, and a distance from the defect is from the nearest of that site and its H. The O K edge is the absorption of X-rays by one O's 1s electron, in the dipole approximation, as the mean of three polarisations. The cell is made self-consistent, without spin, with a whole 1s electron or half of one taken from that O and from the cell, in the meta-GGA r²SCAN or LAK. With that density held, the empty levels are found at four special k-points. A line's energy is its level, plus the cost in total energy of the whole hole in the same functional, plus one constant for each method, which puts crystalline ZnO's highest peak at 537.6 eV, the median of seven published spectra, which span 1.1 eV. Lines are Gaussians, 1 eV wide at half height, and there are no vibrations or excitations of a second electron. Everything is for 528 to 548 eV. The edge is where the cross-section first reaches 0.25 Mb, the mean energy is weighted by it, and a peak is a maximum that stands out by 3% of the highest. An initial-state shift is the depth of r²SCAN's 1s level with no hole, less the mean in the perfect cell. For that, the levels of the half of the atoms that lie furthest from the defect are aligned with the perfect cell's. The O is the hydroxyl's, or at a vacancy the one within 4 Å whose level the vacancy changes most, up or down. It's compared with the O at the same site of the perfect film. A film's spectrum would be the mean over all its O. The initial-state shifts aren't corrected for the charged defect's periodic images or background. In, Ga and Zn count as bonded to O within 2.65, 2.35 and 2.5 Å, and to H within 2.45, 2.2 and 2.25, and H to O within 1.3.", "film's_making": "The film is modelled by 8 cubic, periodic and stoichiometric cells of 162 atoms, with no surface and no hydrogen of their own. A learned potential cooled each from a melt, at 30 K/ps from 1,900 to 700 K, at no pressure. Most compositions were cooled more slowly, but those like this one then tend to crystallise. r²SCAN relaxed the cells to zero pressure, though a cube keeps a shear stress of about 1 GPa, and aged them: it put a vacancy (neutral, and +2) or a proton at each O, or a hydride beside each metal atom, relaxed, undid that and relaxed again, and kept any form that was over 0.04 eV lower with no O–O or metal–metal bond. A wider search can still find lower ones. A sputtered or ALD film isn't made so, and its structure may differ.", "known_errors": "At three sites in r²SCAN with a whole hole, a 3×3×3 mesh in place of the four k-points changed the cross-section by 1% on average, and moved the edge and peaks by at most 0.1 eV, though a faint peak can come or go. No larger cell was tried, and no second code has repeated a spectrum.", "lab_check": "Six measured peaks of crystalline β-Ga₂O₃, In₂O₃ and Mg(OH)₂ were compared with our nearest ones. On the scale that we had fixed beforehand, from the highest peaks of ZnO and MgO, r²SCAN's with a whole hole were 1.0 eV off on average, or 30% of the peaks' spacing, which misses our bar of 15%. That matched different peaks of MgO, so after seeing the spectra we set the scale here on ZnO alone. On it the miss is 0.5 eV (15%) with a whole hole in either functional, which is no fresh test. Half a hole does as well on the oxides, but gives no separate first peak in the hydroxide. The heights weren't checked, and we found no measured spectrum of a film like these or of a defect.", "series": "O K edges: oxygen vacancies in amorphous In–Ga–Zn oxide (In:Ga:Zn = 1:1:2)", "cell": {"name": "cell 1, site 112", "atoms_with_no_defect": "In18 Ga18 Zn36 O90", "side_Å": 12.81, "film's_density_g/cm³": 5.67}, "charge": "+2", "metals_about_the_vacant_site_in_the_perfect_film": "In2Ga", "atoms_within_4_Å_of_the_defect_or_described_below,_by_their_numbers_in_this_cell,_xyz_in_Å": "the vacant site: 0.00 0.00 0.00; In 13: -0.80 -0.07 2.07; O 88: 0.43 1.64 1.71; O 119: 0.81 -1.45 1.80; Ga 20: 1.10 2.20 0.11; In 5: 0.83 -2.32 -0.05; O 153: -1.15 -2.33 -0.46; O 160: 2.00 1.31 -1.18; O 140: -0.37 3.10 -0.63; Zn 36: 3.33 -0.02 -0.71; O 97: 2.79 -1.89 -0.65; O 152: -2.32 1.54 2.04; O 110: -2.44 -1.57 2.17; O 150: -2.65 1.60 -1.98; O 123: -1.01 -0.71 -3.54; In 7: -1.87 3.27 0.95", "about_this_form": ["The film doesn't go back once this defect is undone, so its changes include a lasting rearrangement."], "O": "atom 119", "is": "the most changed O within 4 Å", "neighbours_(and_how_many_O_each_metal_has)": "Zn at 1.96 Å (4 O), In at 2.05 Å (4 O), In at 2.14 Å (5 O)", "from_the_defect_Å": 2.45, "in_the_perfect_film": "Zn at 1.91 Å (4 O), In at 2.05 Å (5 O), In at 2.26 Å (6 O)", "moved_from_there_Å": 0.47, "initial-state_shift_in_r²SCAN_eV": -0.28, "of_which_the_change_from_the_perfect_film_eV": 0.56, "absorption_in_the_perfect_film": {"cross-section_in_Mb_at_every_0.5_eV_from_528_eV": {"r²SCAN, whole hole": "0.00 0.00 0.00 0.01 0.04 0.11 0.23 0.40 0.56 0.69 0.77 0.77 0.70 0.69 0.72 0.74 0.78 0.78 0.71 0.64 0.59 0.61 0.60 0.56 0.54 0.55 0.52 0.42 0.32 0.28 0.28 0.28 0.27 0.28 0.31 0.35 0.39 0.42 0.43 0.41 0.39", "r²SCAN, half a hole": "0.00 0.00 0.01 0.03 0.09 0.18 0.30 0.43 0.54 0.66 0.75 0.79 0.79 0.77 0.76 0.80 0.92 0.96 0.90 0.78 0.76 0.78 0.74 0.71 0.72 0.73 0.64 0.50 0.40 0.36 0.35 0.33 0.32 0.33 0.36 0.40 0.44 0.46 0.46 0.44 0.41", "LAK, whole hole": "0.00 0.00 0.00 0.01 0.04 0.12 0.26 0.42 0.57 0.67 0.74 0.76 0.72 0.71 0.71 0.72 0.75 0.75 0.68 0.61 0.56 0.59 0.58 0.55 0.52 0.53 0.51 0.40 0.31 0.27 0.27 0.27 0.26 0.28 0.32 0.35 0.39 0.42 0.42 0.40 0.37"}, "peaks_in_eV_(and_Mb)": {"r²SCAN, whole hole": "533.2 (0.78), 536.2 (0.80), 538.7 (0.61), 546.8 (0.43)", "r²SCAN, half a hole": "533.8 (0.79), 536.4 (0.96), 538.4 (0.79), 540.3 (0.74), 546.7 (0.46)", "LAK, whole hole": "533.3 (0.76), 536.2 (0.76), 538.7 (0.59), 546.7 (0.42)"}, "edge_eV": {"r²SCAN, whole hole": 531.05, "r²SCAN, half a hole": 530.8, "LAK, whole hole": 530.97}, "mean_energy_eV": {"r²SCAN, whole hole": 538.26, "r²SCAN, half a hole": 538.35, "LAK, whole hole": 538.21}}, "absorption_with_the_defect": {"cross-section_in_Mb_at_every_0.5_eV_from_528_eV": {"r²SCAN, whole hole": "0.00 0.00 0.00 0.01 0.05 0.13 0.28 0.55 0.74 0.72 0.63 0.56 0.53 0.53 0.55 0.65 0.80 0.90 0.88 0.82 0.75 0.65 0.58 0.52 0.49 0.49 0.48 0.45 0.44 0.40 0.34 0.31 0.32 0.32 0.31 0.28 0.27 0.27 0.26 0.28 0.31", "r²SCAN, half a hole": "0.00 0.00 0.00 0.02 0.08 0.20 0.39 0.61 0.74 0.70 0.63 0.63 0.61 0.59 0.60 0.66 0.79 1.00 1.10 1.02 0.90 0.81 0.74 0.70 0.68 0.67 0.64 0.60 0.54 0.45 0.40 0.40 0.40 0.38 0.34 0.32 0.31 0.29 0.30 0.32 0.34", "LAK, whole hole": "0.00 0.00 0.00 0.02 0.08 0.16 0.33 0.59 0.72 0.66 0.57 0.52 0.52 0.57 0.61 0.69 0.81 0.87 0.82 0.76 0.71 0.62 0.55 0.50 0.47 0.48 0.47 0.44 0.43 0.40 0.34 0.31 0.31 0.31 0.29 0.27 0.27 0.26 0.25 0.27 0.31"}, "peaks_in_eV_(and_Mb)": {"r²SCAN, whole hole": "532.2 (0.76), 536.6 (0.90)", "r²SCAN, half a hole": "532.1 (0.74), 537.0 (1.10)", "LAK, whole hole": "532.0 (0.72), 536.4 (0.87)"}, "edge_eV": {"r²SCAN, whole hole": 530.92, "r²SCAN, half a hole": 530.66, "LAK, whole hole": 530.8}, "mean_energy_eV": {"r²SCAN, whole hole": 538.04, "r²SCAN, half a hole": 538.19, "LAK, whole hole": 537.97}}, "change_from_the_perfect_film_eV": {"edge": {"r²SCAN, whole hole": -0.14, "r²SCAN, half a hole": -0.14, "LAK, whole hole": -0.17}, "mean energy": {"r²SCAN, whole hole": -0.22, "r²SCAN, half a hole": -0.16, "LAK, whole hole": -0.24}}, "run_times": ["r²SCAN ground state, with core levels and field gradients, in VASP, 2 runs (161 to 162 atoms): 581 to 643 s each on 16 vCPUs (AMD EPYC).", "r²SCAN single point with a core hole, and its absorption at that density, in VASP, 2 runs (161 to 162 atoms): 1,849 to 2,384 s each on 16 vCPUs (Intel Xeon).", "r²SCAN single point with half a core hole, and its absorption at that density, in VASP, 2 runs (161 to 162 atoms): 1,674 to 2,386 s each on 16 vCPUs (AMD EPYC).", "LAK single point with a core hole, and its absorption at that density, in VASP, 2 runs (161 to 162 atoms): 1,478 to 3,004 s each on 16 vCPUs (AMD EPYC).", "LAK ground state, with core levels and field gradients, in VASP, 2 runs (161 to 162 atoms): 660 to 676 s each on 16 vCPUs (Intel Xeon)."]}